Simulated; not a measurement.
{"property": "capture of carriers at a defect's level", "host": "wurtzite ZnO", "formula": "ZnO", "space_group": "P6_3mc", "defect": "C on a site of O", "symbol": "C_O", "level": "(+1/0)", "series": ["Capture at the levels of C_O in wurtzite ZnO", "Capture at the (+1/0) level of C_O in wurtzite ZnO, alone and with a neighbouring defect", "Capture at the (+1/0) level of defects on a site of O in wurtzite ZnO", "Capture at the (+1/0) level of C on an anion's site, in several hosts"], "method": "Every value is calculated by DFT, and not measured, in our plane-wave PAW DFT code. Each is under its method's name: the screened hybrid HSE06; DD-r²SCAN, which is r²SCAN with a share of 1/ε∞ = 0.229 of unscreened exact exchange; the middle-range hybrid HISS; or plain r²SCAN, whose gap is too narrow. The cell has 140 sites, on r²SCAN's lattice, with one mean-value k-point and smooth cutoffs centred on 510 eV (HSE06 and HISS) and 540 eV (DD-r²SCAN and r²SCAN). Each charge's start came from a search of many sites, shapes and spins in r²SCAN and HSE06. HSE06 relaxed those starts. To find two states that a downhill path joins, one charge's structure is then given the other charge and relaxed. Each method relaxed both states at those spins, and followed each along the line through the minima, with closed shells kept unpolarised. Lower electronic states were searched for at both minima's structures, and not at the other points. The points take a looser SCF tolerance than the default, which moved a test's energy by under 0.2 meV. Where the carrier leaves its orbital on the defect, the difference of the two curves is extended as a straight line. Levels have Kumagai and Oba's correction (Phys. Rev. B 89, 195205), and count from that method's own band edges. The ions beyond the cell are added, as a second vibration that a point charge displaces, to the relaxation energies, Huang–Rhys factors, light, barriers and cross-sections. Cross-sections follow Alkauskas, Yan and Van de Walle (Phys. Rev. B 90, 075202), on each method's anharmonic curves. All take HSE06's electron–phonon coupling with the bands within 26 meV of the edge, uncorrected for the cell's charge, and a point charge's Sommerfeld factor at HSE06's harmonic mean mass. That analysis is by our own code. There is no spin–orbit coupling, dispersion term, vibrational entropy or narrowing of the gap by vibrations.", "lab_check": {"result": "This kind missed most of the marks that were set before it was compared with measurements. Only its levels passed. The figures are HSE06's, mostly for Si, Ge and GaN, and no gate oxide or silicon nitride was checked.", "levels": "Passed in HSE06 and DD-r²SCAN, and missed in the other two. 55 of 57 were found, and missed by 0.13 eV on average (10% of the gap), and by up to 0.67. DD-r²SCAN's missed by 0.13, HISS's by 0.18 and r²SCAN's by 0.28. Differences within a host missed by 0.14 eV, which is 90% of their mean size, though those over 0.2 eV had the right sign in 93% of pairs. The only three in oxides (Ga₂O₃ and ZnO) were all about 0.4 eV too shallow (34 to 71% of their depth). HSE06's gaps of GaN and AlN are 8% too narrow, and the other hybrids' 5 to 16% too wide. Oxides' gaps may be further off.", "relaxation_energies": "Missed. 20 were too large by 0.17 eV on average (53% of the measured mean), as an offset and not a factor, and the other hybrids' were larger still. In GaN about 0.07 eV of that comes from how the measured ones are defined. Changes within a host were good to 28%, and those over 0.1 eV had the right sign in 96% of pairs. Ten phonon energies were 37% too low, largely as they leave out the ions beyond the cell.", "light": "Missed. All 16 energies were too low, by 0.45 eV on average (17%; DD-r²SCAN's missed by 12% and HISS's by 11%) and by up to 1.3 in ZnO, though changes over 0.2 eV within a host all had the right sign. Ten widths in GaN were within 11% on average, but their order was unreliable.", "cross_sections": "Missed badly. 30 of 44 got a value. The 16 that release under three times their relaxation energy were off by a median factor of 10, and by up to 10⁵. The other 14 were off by a median factor of about 6,000, and by up to 10¹⁰ or more, nearly all too low, as were all 7 at attractive centres.", "barriers": "Missed. The cross-sections' own had a value for only 11, which missed by 0.02 eV on average, or as much as their size. Of the 16 classical barriers on the curves, 8 were under 0.1 eV, and the rest were 0.12 to 2.3 eV. So a high barrier or a small cross-section here doesn't show that the real capture is slow."}, "known_error": "A random sample, of 69 levels of 25 defects, was repeated in HSE06 in a cell about twice as large, at one k-point. In gaps over 2 eV the levels moved by 0.3% of the gap on average, the relaxation energies by 1.5% of their mean and the barriers by 5% of theirs. In narrower gaps those were 1.3%, 7% and 27%, the last mostly in a few cases. Cross-sections typically moved under twofold, but at worst by over 10⁵ (in Ge). By the later, fuller set of those repeats, about one in nine distances between the minima, and one in seven Huang–Rhys factors, moved by 10% or more. Searching 26 crossings in all coordinates changed their barriers by about 20% of their mean, and lowered 5 by over 0.1 eV. In a small cell, VASP's HSE06 repeated 172 sums of the two relaxation energies to 0.3% of their mean in the wider gaps, and to 0.5% in the narrower. In one more it ended in another electronic state, and was 55% higher. A barrier that rests on an extended curve is rough. Searching 47 defects again, with three times the random moves, found a state that was over 0.1 eV lower at 5 of their 154 stable charges (3%), all in oxides.", "definitions": "Q is the mass-weighted distance along the straight line from the higher charge's minimum (x = 0) to the lower's (x = 1). A charge's relaxation energy is its energy at the other's structure above its own minimum. Its phonon energy is from the cell's curvature along Q about that minimum, and its Huang–Rhys factor counts the phonons in its relaxation. A barrier on the curves is the least classical energy at which the two states meet, with the carrier at its band's edge. Tunnelling or a crossing off the line can make a real activation energy far lower, and a repulsive centre's field adds to it. Marcus's is (released − λ)²/4λ, for the mean relaxation energy λ, where the two are within twofold. A capture is inverted if it releases more than the final charge's relaxation energy. Light's energies are vertical ones, between the level and that band's edge. They're given where they lie in the gap and both charges keep the carrier on the defect, and don't show that it glows. A width is at half height, for a Gaussian. It takes one vibration along the line for all those in the cell, and so is narrower than they would give wherever soft and stiff ones both take part. A cross-section is for direct capture by many phonons alone, into one final structure, and is the coefficient over √(3kT/m), with the density-of-states mass. It leaves out capture through excited or hydrogen-like states, other vibrations, Auger capture and light, so a real one can be far larger. The carrier is taken to be in its band, though many oxides trap holes by themselves. A host's atom between the sites, with an empty site beside it, has sometimes just swung aside by about 1 Å, with its bonds whole. A small v is a vacancy.", "notes_with_values_in_HSE06_unless_they_name_another_method": ["Some of these results are doubtful; see the notes after them."], "band_gap_eV": {"HSE06": 2.54, "DD-r²SCAN": 3.35, "HISS": 3.46, "r²SCAN": 1.26}, "level_above_valence_band_eV": {"HSE06": 1.3, "DD-r²SCAN": 1.82, "HISS": 1.89, "r²SCAN": 0.5}, "distance_between_the_minima_u½Å": {"HSE06": 3.22, "DD-r²SCAN": 3.4, "HISS": 3.4, "r²SCAN": 2.78}, "longest_move_of_an_atom_Å": {"HSE06": 0.17, "DD-r²SCAN": 0.19, "HISS": 0.19, "r²SCAN": 0.14}, "part_of_each_relaxation_energy_from_ions_beyond_the_cell_eV": 0.21, "states": [{"charge": 1, "net_spin_μB": 3, "structure_in_HSE06": "One C lies on a 4-fold site of O, with 4 Zn at 2.14 to 2.17 Å.", "relaxation_energy_eV": {"HSE06": 0.75, "DD-r²SCAN": 0.84, "HISS": 0.91, "r²SCAN": 0.55}, "phonon_energy_meV": {"HSE06": 21, "DD-r²SCAN": 21, "HISS": 22, "r²SCAN": 19}, "Huang_Rhys_factor": {"HSE06": 29.0, "DD-r²SCAN": 33.0, "HISS": 35.0, "r²SCAN": 21.0}}, {"charge": 0, "net_spin_μB": 2, "structure_in_HSE06": "One C lies on a 4-fold site of O, with 4 Zn at 2.01 to 2.04 Å.", "relaxation_energy_eV": {"HSE06": 0.83, "DD-r²SCAN": 0.94, "HISS": 1.01, "r²SCAN": 0.61}, "phonon_energy_meV": {"HSE06": 23, "DD-r²SCAN": 24, "HISS": 25, "r²SCAN": 22}, "Huang_Rhys_factor": {"HSE06": 30.0, "DD-r²SCAN": 33.0, "HISS": 35.0, "r²SCAN": 22.0}}], "electron_capture": {"reaction": "C_O(+1) + e⁻ → C_O(0)", "centre": "attractive", "energy_released_eV": {"HSE06": 1.24, "DD-r²SCAN": 1.53, "HISS": 1.57, "r²SCAN": 0.76}, "barrier_rests_on_an_extended_curve_in": "HSE06, DD-r²SCAN, HISS and r²SCAN", "barrier_on_the_curves_eV": {"HSE06": 0.05, "DD-r²SCAN": 0.09, "HISS": 0.07, "r²SCAN": 0.01}, "Marcus's_barrier_eV": {"HSE06": 0.06, "DD-r²SCAN": 0.12, "HISS": 0.1, "r²SCAN": 0.01}, "emitted_light_eV": {"HSE06": 0.41, "DD-r²SCAN": 0.59, "HISS": 0.56, "r²SCAN": 0.15}, "its_width_at_0_K_eV": {"DD-r²SCAN": 0.4}, "absorbed_light_that_frees_the_carrier_eV": {"HSE06": 1.99, "DD-r²SCAN": 2.36, "HISS": 2.49}, "doubts_on_the_cross_section": "The coupling along the line is very weak, as it is where symmetry forbids it, so other vibrations, or a band just past the edge, may carry the capture. With the coupling at C_O(+1) instead, HSE06 gives 3.2e-18 cm². An attractive centre often captures much faster through its hydrogen-like states.", "direct_multiphonon_cross_section_at_300_K_cm²": {"HSE06": 3.3e-17, "DD-r²SCAN": 9.6e-18, "HISS": 1.7e-17, "r²SCAN": 8.2e-17}, "its_range_among_the_hybrids_in_decades": 0.5, "in_HSE06": {"coupling_eV_per_u½Å": 0.001, "coupling_taken_at": "C_O(0)", "Sommerfeld_factor_at_300_K": 8.9, "coefficient_at_300_K_cm³_per_s": 7.8e-10, "cross_section_cm²": {"150 K": 3.8e-17, "450 K": 3e-17}, "its_activation_energy_near_300_K_eV": 0.0}}, "hole_capture": {"reaction": "C_O(0) + h⁺ → C_O(+1)", "centre": "neutral", "energy_released_eV": {"HSE06": 1.3, "DD-r²SCAN": 1.82, "HISS": 1.89, "r²SCAN": 0.5}, "barrier_on_the_curves_eV": {"r²SCAN": 0.0}, "Marcus's_barrier_eV": {"HSE06": 0.08, "DD-r²SCAN": 0.25, "HISS": 0.22, "r²SCAN": 0.0}, "emitted_light_eV": {"HSE06": 0.55, "DD-r²SCAN": 0.99, "HISS": 0.97}, "its_width_at_0_K_eV": {"HSE06": 0.37, "DD-r²SCAN": 0.39, "HISS": 0.4}, "absorbed_light_that_frees_the_carrier_eV": {"HSE06": 2.14, "DD-r²SCAN": 2.76, "HISS": 2.9, "r²SCAN": 1.11}, "doubts_on_the_cross_section": "The coupling is that of one of several orbitals of nearly the same energy, so the carrier's own may differ.", "direct_multiphonon_cross_section_at_300_K_cm²": {"HSE06": 6.5e-16, "DD-r²SCAN": 2.2e-18, "HISS": 4.8e-18, "r²SCAN": 1.1e-14}, "its_range_among_the_hybrids_in_decades": 2.5, "in_HSE06": {"coupling_eV_per_u½Å": 0.02, "coupling_taken_at": "C_O(+1)", "Sommerfeld_factor_at_300_K": 1.0, "coefficient_at_300_K_cm³_per_s": 5.8e-09, "cross_section_cm²": {"150 K": 3.7e-16, "450 K": 1.1e-15}, "its_activation_energy_near_300_K_eV": 0.03}}, "agreement_between_methods": {"the_level_lies": {"in the gap's upper half": "HSE06, DD-r²SCAN and HISS", "in the gap's lower half": "r²SCAN"}, "the_lower_barrier_on_the_curves_is": {"the electron's": "HSE06, DD-r²SCAN and HISS", "neither, within 0.05 eV or both too high": "r²SCAN"}, "the_electron's_capture_is": {"inverted": "HSE06, DD-r²SCAN, HISS and r²SCAN"}, "the_hole's_capture_is": {"inverted": "HSE06, DD-r²SCAN and HISS", "not inverted": "r²SCAN"}, "range_of_λ_among_the_hybrids_as_percent_of_its_mean": 20}, "atoms_in_HSE06": {"orbital_that_takes_the_carrier": "By Löwdin's projections at x = 0.5 and one k-point, which can make like atoms differ, it has 63% on C1 (mostly p), and 2% on the half of the atoms that is furthest from the defect.", "bonds_and_near_distances_that_change_most_Å_from_+1_to_0": ["Zn1–C1 2.141 → 2.012", "Zn3–C1 2.142 → 2.019", "Zn4–C1 2.165 → 2.044", "Zn2–C1 2.141 → 2.031", "Zn1–O1 1.938 → 2.011", "O2–Zn3 1.928 → 1.998"], "columns": "atom | place at x = 0, in Å from the defect's middle | move to x = 1, in Å | moments at x = 0 and 1, in μB | Bader charges likewise", "nearest_atoms": ["C1 | 0.00 0.00 0.00 | 0.00 -0.01 0.02 | 1.71 1.06 | -0.69 -1.02", "Zn1 | -1.75 -1.02 0.69 | 0.07 0.05 -0.14 | 0.18 0.14 | 1.25 1.21", "Zn2 | 0.00 2.03 0.69 | 0.10 -0.12 0.01 | 0.18 0.15 | 1.25 1.22", "Zn3 | 1.76 -1.02 0.69 | -0.06 0.15 0.02 | 0.18 0.14 | 1.26 1.21", "Zn4 | 0.00 0.00 -2.17 | -0.09 -0.05 0.14 | 0.17 0.14 | 1.26 1.22", "O1 | -1.62 -0.94 2.62 | 0.00 0.00 -0.07 | 0.04 0.05 | -1.29 -1.29", "O2 | 1.62 -2.81 0.00 | 0.00 0.07 0.03 | 0.04 0.04 | -1.29 -1.30"]}, "curves_in_HSE06": {"columns": "x | Q in u½Å | the cell's energy in eV above its own minimum, of C_O(+1) | of C_O(0). Brackets mark a point that the curve leaves out, as one charge's electrons are changing their state there or before it, and a dash one that wasn't obtained.", "points": ["-2.31 | -7.42 | 2.598 | –", "-1.68 | -5.41 | 1.395 | –", "-1.09 | -3.50 | 0.594 | –", "-0.52 | -1.66 | 0.136 | (1.203)", "0.00 | 0.00 | 0.000 | 0.625", "0.25 | 0.80 | 0.033 | 0.361", "0.50 | 1.61 | 0.133 | 0.164", "0.75 | 2.41 | 0.302 | 0.042", "1.00 | 3.22 | 0.542 | 0.000", "1.46 | 4.70 | 1.174 | 0.150", "1.92 | 6.16 | (2.014) | 0.614", "2.36 | 7.61 | – | 1.415", "2.82 | 9.07 | – | 2.620"]}, "host_crystal": {"primitive_cell_Å": ["3.2354 0.0000 0.0000", "-1.6177 2.8020 0.0000", "0.0000 0.0000 5.2115"], "supercell_matrix": [[2, 4, -1], [1, -3, -1], [-4, -3, -1]], "nearest_image_Å": 12.4, "means_over_directions_in_r²SCAN": {"optical_permittivity": 4.36, "static_permittivity": 9.08, "mean_longitudinal_optical_phonon_meV": 70}, "masses_of_one_band_and_valley_in_HSE06": {"electron": {"density_of_states": 0.25, "harmonic_mean": 0.25}, "hole": {"density_of_states": 1.7, "harmonic_mean": 0.7}}}, "notes_on_the_results": {"notes_with_values_in_HSE06_unless_they_name_another_method": ["C_O(+1) is never the lowest charge (a negative U), by at least 0.65 eV: +2 and 0 are equal at 1.95 eV from the valence band's edge.", "In HISS the carrier changes its orbital on the defect between the minima. The curves keep to one orbital, so barriers beyond that change are less sure."]}, "run_times": ["HSE06 relaxation and search for lower electronic states in our DFT code, 3 runs (140 atoms): 20 to 34 s each on one H100.", "HSE06 in our DFT code: both charges' relaxations, the points of both curves, and the searches for lower electronic states (140 atoms): 232 s on one H100.", "HSE06 relaxation of the perfect supercell, and band edges in the primitive cell, in our DFT code (140 atoms): 13 s on one H200.", "HSE06 electron–phonon couplings with the band edges in our DFT code (140 atoms): 137 s on one H100.", "DD-r²SCAN in our DFT code: both charges' relaxations, the points of both curves, and the searches for lower electronic states (140 atoms): 274 s on one H100.", "DD-r²SCAN relaxation of the perfect supercell, and band edges in the primitive cell, in our DFT code (140 atoms): 17 s on one H200.", "HISS in our DFT code: both charges' relaxations, the points of both curves, and the searches for lower electronic states (140 atoms): 272 s on one H100.", "HISS relaxation of the perfect supercell, and band edges in the primitive cell, in our DFT code (140 atoms): 26 s on one H200.", "r²SCAN in our DFT code: both charges' relaxations, the points of both curves, and the searches for lower electronic states (140 atoms): 1,189 s on 32 vCPUs (Intel Xeon).", "r²SCAN relaxation of the perfect supercell, and band edges in the primitive cell, in our DFT code (140 atoms): 12 s on 32 vCPUs (AMD EPYC)."]}